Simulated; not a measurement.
{"formula": "Li6O(PO4)Br", "space_group": "F-43m", "property": "surface energy and band edges", "of": {"face": "(5 5 1)", "terminations": ["2 Li (out of Li3Br), with half a plane of O at 0.26 Å, Li3Br at 1.11 Å, 2 O at 1.39 Å, LiP (out of Li3OP) at 1.63 Å and 2 O at 1.76 Å beneath it as cut", "Li2O (out of Li3OP), with 2 O at 0.96 Å, Li3OP at 1.13 Å, half a plane of O at 1.37 Å, LiBr (out of Li3Br) at 1.65 Å and 2 O at 2.11 Å beneath it as cut"]}, "method": {"name": "r²SCAN on a slab", "program": "dft"}, "notes": ["The cut isn't flat, but goes round some atoms.", "The cut breaks 12.3 Li–Br (2.93 Å) and 12.3 Li–O (1.96 Å) bonds per nm², for the two new faces together.", "The slab's two sides differ, so its energy and stress are their means, and any pair of numbers is in the order of the terminations.", "The slab is bare and stoichiometric. A learned potential (PET-OMat) chose its cut.", "The remaining notes are on the crystal's structure and ground state.", "The gap in r²SCAN is typically 20 to 30% too narrow, by our tests."], "caution": "Some of these results are doubtful; see the notes after them.", "values": {"mean_surface_energy_J_per_m2": null, "ionisation_energy_eV": null, "electron_affinity_eV": null}, "structure": {"cell": {"a": 8.271}, "sites": [["Li", "24f", 0.2329, 0, 0], ["P", "4c", 0.25, 0.25, 0.25], ["O", "4a", 0, 0, 0], ["O", "16e", 0.3579, 0.3579, 0.3579], ["Br", "4d", 0.75, 0.75, 0.75]], "relaxed_in": "r²SCAN", "starting_structure": "a calculated one from the Materials Project", "slab": {"atoms": 182, "thickness_A": 16.2, "surface_cell": {"a": 5.85, "b": 21.09, "gamma": 82.0}}}, "ground_state": {"method": "r²SCAN", "program": "dft", "energy_above_hull_meV_per_atom": 0, "magnetic_order": "none"}, "notes_on_the_results": {"notes": ["As cut, the slab has an electric field inside, from a polar cut or from charge that passes between its sides, and it wasn't relaxed. Another termination of this face needn't have one. Such a field tilts a slab's levels, and makes its energy depend on its thickness. So its figures are unreliable, and none is given as a value."], "on_the_method": {"known_error": "None applies, since it gives no value."}}, "run_times": {"this_property": ["The learned potential PET-OMat, first guess at the structure, which DFT may not use (13 atoms): 11 s on 4 vCPUs (AMD EPYC).", "The learned potential PET-OMat, screening and relaxations of candidate slabs, 5 runs (at most 128 atoms): from 2.8 min (1 face) to 6.0 min (8 faces) on 16 vCPUs (AMD EPYC), summing to 20 min.", "r²SCAN relaxation in a fixed cell, 4 runs (6 k-points, cell with vacuum): from 19 s (78 atoms, 4 steps) to 80 s (130 atoms, 6 steps) on 16 vCPUs (AMD EPYC), summing to 2.8 min.", "r²SCAN single point, 13 runs: from 13 s (65 atoms, 16 k-points, cell with vacuum) to 5.8 min (182 atoms, 30 k-points, cell with vacuum) on 16 vCPUs (AMD EPYC), summing to 15 min.", "r²SCAN single point, 8 runs: from 9 s (13 atoms, 108 k-points) to 2.6 min (13 atoms, 1,750 k-points) on 4 vCPUs (AMD EPYC), summing to 5.2 min.", "r²SCAN single point with band energies, 2 runs (cell with vacuum): 46 s (78 atoms, 12 k-points, bands at 22 k-points) and 1.9 min (130 atoms, 8 k-points, bands at 18 k-points) on 16 vCPUs (AMD EPYC).", "r²SCAN single point with band energies (13 atoms, 4×4×4 k-mesh, bands at 1 k-point): 6 s on 4 vCPUs (AMD EPYC).", "HSE06 single point with band energies (13 atoms, 4×4×4 k-mesh, bands at 1 k-point): 13 s on 16 vCPUs (AMD EPYC).", "HSE06 single point, 2 runs (cell with vacuum): 39 s (52 atoms, 6 k-points) and 74 s (91 atoms, 3 k-points) on 16 vCPUs (AMD EPYC).", "Together these used 12 vCPU-hours.", "These runs were for 5 cuts of its faces together."]}}